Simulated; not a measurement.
{"formula": "Zn5Al2S8", "space_group": "I-4m2", "property": "elastic stiffness", "method": {"name": "r²SCAN, from the stresses under strains of about 1% with the atoms relaxed, at 0 K", "program": "dft", "known_error": "In our tests of r²SCAN on semiconductors and insulators without moments, the bulk modulus was typically 6% from the measured one (167 crystals), and the shear modulus 4%, mostly too high (57)."}, "notes": ["The constants are the independent ones, in Voigt's notation, with x along a and y in the plane of a and b.", "The first three moduli are a polycrystal's, as Hill's means of Reuss's and Voigt's bounds, and they give the sound speeds and the Debye temperature. The hydrostatic bulk modulus is a single crystal's, in the limit of zero pressure. The minimum conductivity is Cahill's estimate of what vibrations alone would carry in the same solid fully disordered, at high temperature, and isn't the crystal's.", "An elastically stable crystal can still have unstable vibrations.", "The remaining notes are on the crystal's structure and ground state.", "The gap in r²SCAN is typically 20 to 30% too narrow, by our tests."], "structure": {"cell": {"a": 7.563, "c": 10.525}, "sites": [["Zn", "2a", 0, 0, 0], ["Zn", "8h", 0.2377, 0.7377, 0.25], ["Al", "4f", 0, 0.5, 0.0085], ["S", "8i", 0.2446, 0, 0.6147], ["S", "8i", 0.2554, 0, 0.1247]], "relaxed_in": "r²SCAN", "starting_structure": "a calculated one, made by putting other elements into a structure from the Materials Project or the Crystallography Open Database and relaxing it with the learned potential PET-OMat"}, "values": {"bulk_modulus_GPa": 65.6, "shear_modulus_GPa": 34.0, "young_modulus_GPa": 86.9, "poisson_ratio": 0.28, "elastically_stable": true, "elastic_constants_GPa": {"C11": 115, "C12": 27.5, "C13": 53.1, "C33": 92.8, "C44": 48.7, "C66": 22.6}, "density_g_per_cm3": 3.52, "hydrostatic_bulk_modulus_GPa": 65.6, "bulk_modulus_bounds_GPa": [65.6, 65.6], "shear_modulus_bounds_GPa": [31.3, 36.7], "universal_anisotropy_index": 0.86, "bulk_over_shear_modulus": 1.93, "young_moduli_along_x_y_z_GPa": [84.9, 84.9, 53.3], "linear_compressibilities_along_x_y_z_per_TPa": [5.21, 5.21, 4.82], "longitudinal_sound_speed_km_per_s": 5.62, "transverse_sound_speed_km_per_s": 3.11, "mean_sound_speed_km_per_s": 3.46, "debye_temperature_K": 379, "minimum_lattice_thermal_conductivity_W_per_m_K": 0.89}, "ground_state": {"method": "r²SCAN", "program": "dft", "energy_above_hull_meV_per_atom": 28, "magnetic_order": "none"}, "run_times": {"this_property": ["r²SCAN relaxation in a fixed cell for the elastic constants, 4 runs (15 atoms, 75 k-points): from 12 s to 21 s (both of those: 4 steps) on 16 vCPUs, summing to 66 s.", "r²SCAN relaxation in a fixed cell for the elastic constants (15 atoms, 75 k-points, 2 steps): 11 s on 4 vCPUs (AMD EPYC 9R45).", "Together these used 18 vCPU-minutes."]}}